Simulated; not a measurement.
{"formula": "Na2ZnCl4", "space_group": "Pnma", "property": "spin–orbit splittings at the band edges", "method": {"name": "r²SCAN with spin–orbit coupling", "program": "our DFT code", "known_error": "In our tests on 11 semiconductors with no atom heavier than tellurium, r²SCAN's split-off energies were typically 5% under the measured ones (in Carrier and Wei, arXiv:cond-mat/0403409), while its gaps are usually too narrow, and its spin splittings have had only one test against measurement (Sakano et al., arXiv:1205.3005)."}, "notes": ["The bands, and so the gap, were made self-consistent with spin–orbit coupling, with no atom moved.", "The crystal has an inversion, which with time reversal keeps every level twofold, so no band's spins are split.", "The remaining notes are on the crystal's structure and ground state.", "The gap of a halide in r²SCAN is typically 25 to 35% too narrow, by our tests."], "caution": "Some of these results are doubtful; see the notes after them.", "values": {"r²SCAN_gap_without_the_coupling_eV": 5.35, "r²SCAN_gap_with_the_coupling_eV": 5.32, "valence_top_at": "Γ", "conduction_bottom_at": "Γ", "valence_spin_splitting_meV": 0, "valence_spin_splitting_coefficient_α_eV_Å": 0, "conduction_spin_splitting_meV": 0, "conduction_spin_splitting_coefficient_α_eV_Å": 0}, "structure": {"cell": {"a": 13.672, "b": 8.025, "c": 6.385}, "sites": [["Na", "4a", 0, 0, 0], ["Na", "4c", 0.23, 0.25, 0.4912], ["Zn", "4c", 0.4085, 0.25, 0.9116], ["Cl", "4c", 0.0623, 0.25, 0.7322], ["Cl", "4c", 0.4085, 0.25, 0.2626], ["Cl", "8d", 0.1656, 0.5255, 0.2595]], "relaxed_in": "r²SCAN", "starting_structure": "a calculated one from the Materials Project"}, "ground_state": {"method": "r²SCAN", "program": "our DFT code", "energy_above_hull_meV_per_atom": 0, "magnetic_order": "none"}, "notes_on_the_results": {"notes": ["Without the coupling, the valence edge at Γ has three levels within 44 meV. With it, the second pair of levels there lies 32 meV lower than the first, and the third 123 meV lower. The closest fit to one threefold level has a split-off energy of 102 meV. That doesn't count as a value, since without the coupling another level lies only 94 meV beyond them, and may be among those pairs.", "Without the coupling, the conduction edge isn't a threefold level that lies clear of the other bands, so it gets no split-off energy.", "The remaining notes are on the crystal's structure and ground state.", "Only estimates put some other structures of this formula higher, so one may still be lower. They rest partly on a stored DFT result in ABINIT's r²SCAN, shifted by a fit to the scale of our DFT code's r²SCAN, and partly on structures that a learned potential relaxed, and DFT didn't."]}, "run_times": {"this_property": ["Our DFT code, r²SCAN+SOC single point with band energies (28 atoms, 18 k-points, with a search for the band edges over many further k-points): 32 s on 16 vCPUs (AMD EPYC)."]}}